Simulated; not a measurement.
{"formula": "Sr3Co2WO9", "space_group": "C2/m", "property": "electric field gradients and quadrupole couplings", "method": {"name": "r²SCAN+U (U = 2.3 eV on Co and 3 eV on W)", "program": "dft", "known_error": "In our tests on 74 crystals, none a known magnet or with a U, 83 quadrupole couplings lay typically 10% from the measured ones, but small ones can be far off, and in four salts with nearly degenerate d orbitals Fe's Mössbauer splittings were mostly 1.6 to 3 times too large."}, "notes": ["The gradients are for atoms at rest. Vzz is the tensor's principal value of largest size. A coupling is the size of eQVzz/h, for the isotope's tabulated quadrupole moment Q (Stone, IAEA, INDC(NDS)-0833, 2021). A site's number counts its element's sites in the structure's order.", "Spin–orbit coupling is left out, which can move the gradients at and beside W. In our tests it moved some heavy elements' by next to nothing, and Bi's in Bi₂Se₃ by over half.", "We haven't compared a gradient at W with measurement, so the known error doesn't cover it.", "The gradients are those of the magnetic state, whose order, uneven filling of the orbitals or slight distortion can give a site a gradient or an asymmetry that the structure's symmetry forbids. Where it makes a site's atoms differ, the largest is given. An NQR line leaves out the hyperfine field of that order, which would split it.", "The remaining notes are on the crystal's structure and ground state.", "In our tests on oxides, the gap in r²SCAN with a U missed measured ones by 0.5 eV on average, and was about as often too wide as too narrow.", "r²SCAN+U can choose the wrong magnetic order, or give one to a crystal that really has none."], "caution": "The crystal's structure or ground state is in some doubt; see the notes after the results.", "structure": {"cell": {"a": 9.607, "b": 16.564, "c": 5.598, "beta": 125.48}, "sites": [["Sr", "4i", 0.2609, 0, 0.7614], ["Sr", "8j", 0.2439, 0.3396, 0.7434], ["Co", "2a", 0, 0, 0], ["Co", "2d", 0, 0.5, 0.5], ["Co", "4g", 0, 0.3391, 0], ["W", "4h", 0, 0.1683, 0.5], ["O", "4i", 0.2384, 0, 0.2005], ["O", "8j", 0.0176, 0.4159, 0.2684], ["O", "8j", 0.0226, 0.0872, 0.2832], ["O", "8j", 0.0227, 0.2493, 0.2798], ["O", "8j", 0.2425, 0.168, 0.7856]], "relaxed_in": "r²SCAN+U (U = 2.3 eV on Co and 3 eV on W)", "starting_structure": "a calculated one from the Materials Project"}, "values": {"sites": {"Sr1": {"Vzz_1e21_V_per_m2": -2.58, "asymmetry": 0.0, "isotope": "87Sr", "quadrupole_coupling_size_MHz": 19.0, "highest_NQR_line_MHz": 3.17}, "Sr2": {"Vzz_1e21_V_per_m2": 1.52, "asymmetry": 0.56, "isotope": "87Sr", "quadrupole_coupling_size_MHz": 11.2, "highest_NQR_line_MHz": 1.82}, "Co1": {"Vzz_1e21_V_per_m2": 7.9, "asymmetry": 0.05, "Vzz_axis": "towards a neighbouring O", "isotope": "59Co", "quadrupole_coupling_size_MHz": 80.2, "highest_NQR_line_MHz": 17.2}, "Co2": {"Vzz_1e21_V_per_m2": 19.7, "asymmetry": 0.23, "Vzz_axis": "at 45° to its shortest bond (to O)", "isotope": "59Co", "quadrupole_coupling_size_MHz": 200, "highest_NQR_line_MHz": 42.7}, "Co3": {"Vzz_1e21_V_per_m2": 18.3, "asymmetry": 0.33, "Vzz_axis": "at 42° to its shortest bond (to O)", "isotope": "59Co", "quadrupole_coupling_size_MHz": 186, "highest_NQR_line_MHz": 39.5}, "W": {"Vzz_1e21_V_per_m2": -2.35, "asymmetry": 0.31}, "O1": {"Vzz_1e21_V_per_m2": 6.49, "asymmetry": 0.13, "isotope": "17O", "quadrupole_coupling_size_MHz": 4.01, "highest_NQR_line_MHz": 1.2}, "O2": {"Vzz_1e21_V_per_m2": 8.31, "asymmetry": 0.19, "isotope": "17O", "quadrupole_coupling_size_MHz": 5.14, "highest_NQR_line_MHz": 1.53}, "O3": {"Vzz_1e21_V_per_m2": 3.33, "asymmetry": 0.14, "isotope": "17O", "quadrupole_coupling_size_MHz": 2.06, "highest_NQR_line_MHz": 0.616}, "O4": {"Vzz_1e21_V_per_m2": 3.15, "asymmetry": 0.07, "isotope": "17O", "quadrupole_coupling_size_MHz": 1.95, "highest_NQR_line_MHz": 0.583}, "O5": {"Vzz_1e21_V_per_m2": 3.64, "asymmetry": 0.05, "isotope": "17O", "quadrupole_coupling_size_MHz": 2.25, "highest_NQR_line_MHz": 0.675}}}, "ground_state": {"method": "r²SCAN+U", "program": "dft", "energy_above_hull_meV_per_atom": 16, "magnetic_order": "ferrimagnetic", "kind_of_order_is_decided_in_this_method": false}, "notes_on_the_results": {"notes": ["By Löwdin's projections, Co1's d orbitals hold 6.90 electrons, and dxy + dx²−y² − (dxz + dyz)/2 − dz² is +0.58, with z along the axis of Vzz; Co2's d orbitals hold 6.91 electrons, and dxy + dx²−y² − (dxz + dyz)/2 − dz² is +0.69, with z along the axis of Vzz; Co3's d orbitals hold 6.89 electrons, and dxy + dx²−y² − (dxz + dyz)/2 − dz² is +0.66, with z along the axis of Vzz. These counts move charge from anions to cations, so they compare only between sites with like neighbours, and to about 0.03 electron. A positive imbalance makes Vzz more positive, but uneven p orbitals, which aren't counted, often outweigh it.", "The remaining notes are on the crystal's structure and ground state.", "The crystal's relaxation began in space group Immm with 30 atoms in the primitive cell, and didn't keep that symmetry.", "The electrons with a U may settle in several states, and this is the lowest that a search found in this cell."]}, "run_times": {"this_property": ["r²SCAN+U single point with electric field gradients (30 atoms, 120 k-points, spin-polarised): 74 s on 16 vCPUs (AMD EPYC).", "r²SCAN+U single point (30 atoms, 120 k-points, spin-polarised): 74 s on 16 vCPUs (AMD EPYC).", "Together these used 39 vCPU-minutes."]}}